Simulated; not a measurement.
{"formula": "BaSr2In2Sb4", "space_group": "C2/m", "property": "band gap", "method": {"name": "HSE06, without phonons or spin–orbit coupling, but for the values that name the coupling", "program": "dft", "known_error": "In our tests HSE06 closed several narrow gaps, of up to 0.3 eV, and an optical one of 0.75 eV. A zero can also be false where the real crystal has a lower symmetry."}, "values": {"band_gap_eV": 0.0, "band_gap_with_spin_orbit_eV": 0.0}, "structure": {"cell": {"a": 17.25, "b": 4.651, "c": 8.105, "beta": 108.73}, "sites": [["Ba", "2a", 0, 0, 0], ["Sr", "4i", 0.1278, 0, 0.5513], ["In", "4i", 0.3309, 0, 0.0069], ["Sb", "4i", 0.2196, 0, 0.2253], ["Sb", "4i", 0.4808, 0, 0.3013]], "relaxed_in": "r²SCAN+rVV10", "starting_structure": "a calculated one from the Alexandria database"}, "ground_state": {"method": "r²SCAN+rVV10", "program": "dft", "energy_above_hull_meV_per_atom": 61, "band_gap_eV": 0.0, "band_gap_with_spin_orbit_eV": 0.0, "magnetic_order": "none"}, "notes_on_the_results": {"notes": ["The valence and conduction bands overlap, by at least 0.27 eV.", "When HSE06 is made self-consistent with spin–orbit coupling, any gap is still under 0.05 eV."]}, "run_times": {"this_property": ["HSE06 single point with band energies (9 atoms, 72 k-points, bands at 7 k-points): 27 s on 16 vCPUs (AMD EPYC).", "HSE06+SOC single point with band energies (9 atoms, 72 k-points, bands at 3 k-points): 2.7 min on 32 vCPUs (AMD EPYC).", "Together these used 94 vCPU-minutes."]}}